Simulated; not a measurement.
{"formula": "HgMoO4", "space_group": "C2/c", "property": "Seebeck coefficient against doping and temperature", "of": {"carriers": "electrons"}, "method": {"name": "Boltzmann equation at a constant relaxation time, on HSE06's bands with spin–orbit coupling, as our own script fitted them to its levels and r²SCAN's", "program": "The DFT code and BoltzTraP2 26.3.1", "known_error": "In our only tests with gaps over 1 eV in r²SCAN, on three oxides and TiCoSb, whose gaps reach 2.2 eV, it fell short of all 14 measured coefficients, typically by a third."}, "notes": ["BoltzTraP2 interpolated the bands from 607 k-points that symmetry leaves distinct, and misses further points near the edges by about 2 meV.", "Each mass is that of one parabolic band with as many electrons and the same conductivity or Seebeck coefficient.", "The values without an axis are for grains of all orientations side by side. In so low a symmetry the axes are the conductivity's principal ones, which are found anew at each doping and temperature.", "While one sign of carrier conducts, the coefficient depends on how the relaxation time changes with energy, and not on its length. The second set of values has scattering in proportion to the density of states, which in doped crystals missed measurements by more, nearly always falling short, and sometimes had the wrong sign.", "Doping only moves the Fermi level in the static crystal's bands, which is crude at 10²¹ per cm³. Phonon drag and polarons are left out, and whether the crystal can be so doped or so heated isn't calculated.", "The remaining notes are on the crystal's structure and ground state.", "The gap in r²SCAN is typically 20 to 30% too narrow, by our tests."], "values": {"net_doping_per_cm3": [1e+18, 1e+19, 1e+20, 1e+21], "seebeck_coefficient_microvolt_per_K": {"300 K": [-595, -398, -214, -99], "600 K": [-718, -520, -326, -154], "900 K": [-770, -572, -375, -185]}, "seebeck_coefficient_with_scattering_by_density_of_states_microvolt_per_K": {"300 K": [-520, -324, -139, -38], "600 K": [-629, -431, -240, -99], "900 K": [-701, -503, -309, -142]}, "seebeck_coefficient_by_axis_microvolt_per_K": {"best conducting": {"300 K": [-597, -400, -215, -99], "600 K": [-718, -520, -326, -154], "900 K": [-770, -571, -374, -184]}, "second": {"300 K": [-578, -381, -197, -112], "600 K": [-694, -496, -303, -168], "900 K": [-789, -590, -393, -201]}, "third": {"300 K": [-605, -408, -227, -83], "600 K": [-737, -539, -345, -135], "900 K": [-750, -552, -355, -170]}}, "conductivity_over_relaxation_time_1e18_per_ohm_m_s": {"300 K": [0.033, 0.33, 3.2, 27], "600 K": [0.028, 0.28, 2.8, 26], "900 K": [0.025, 0.25, 2.5, 24]}, "conductivity_over_relaxation_time_by_axis_1e18_per_ohm_m_s": {"best conducting": {"300 K": [0.073, 0.73, 7.2, 62], "600 K": [0.064, 0.64, 6.4, 58], "900 K": [0.058, 0.57, 5.7, 54]}, "second": {"300 K": [0.015, 0.15, 1.4, 10], "600 K": [0.011, 0.11, 1.0, 10], "900 K": [0.0098, 0.098, 0.98, 9.7]}, "third": {"300 K": [0.01, 0.1, 1.0, 9.5], "600 K": [0.01, 0.1, 1.0, 8.4], "900 K": [0.0086, 0.086, 0.85, 7.4]}}, "fermi_level_above_the_conduction_band_bottom_eV": {"300 K": [-0.11, -0.05, 0.02, 0.13], "600 K": [-0.29, -0.17, -0.05, 0.11], "900 K": [-0.5, -0.32, -0.13, 0.07]}, "conductivity_mass_in_electron_masses": {"300 K": [0.86, 0.86, 0.88, 1.0], "600 K": [0.99, 0.99, 1.0, 1.1], "900 K": [1.1, 1.1, 1.1, 1.2]}, "seebeck_mass_in_electron_masses": {"300 K": [2.2, 2.2, 2.3, 3.6], "600 K": [2.8, 2.8, 2.9, 3.2], "900 K": [2.8, 2.8, 2.8, 2.8]}, "highest_power_factor_over_relaxation_time_1e10_W_per_m_K2_s": {"300 K": 27, "600 K": 60, "900 K": 80}, "doping_at_that_power_factor_per_cm3": {"300 K": 1e+21, "600 K": 1e+21, "900 K": 1e+21}, "seebeck_coefficient_at_that_power_factor_microvolt_per_K": {"300 K": -99, "600 K": -154, "900 K": -185}, "with_a_coefficient_of_at_least_100_microvolt_per_K": {"highest_power_factor_over_relaxation_time_1e10_W_per_m_K2_s": {"300 K": 26}, "doping_at_that_power_factor_per_cm3": {"300 K": 1e+21}, "seebeck_coefficient_at_that_power_factor_microvolt_per_K": {"300 K": -100}}, "gap_of_these_bands_eV": 3.52}, "structure": {"cell": {"a": 11.279, "b": 6.135, "c": 5.139, "beta": 111.58}, "sites": [["Hg", "4c", 0.25, 0.25, 0], ["Mo", "4e", 0, 0.1911, 0.25], ["O", "8f", 0.0984, 0.0898, 0.0345], ["O", "8f", 0.113, 0.3633, 0.4706]], "relaxed_in": "r²SCAN", "starting_structure": "a measured one from the Crystallography Open Database"}, "ground_state": {"method": "r²SCAN", "program": "dft", "energy_above_hull_meV_per_atom": 0, "magnetic_order": "none"}, "notes_on_the_results": {"notes": ["The bands are r²SCAN's, corrected by a fit to HSE06's own levels at 42 k-points. Near the edges the fit misses a point that is left out of it by about 4 meV, on average.", "The bands have a gap of 3.52 eV, against a gap of 2.54 eV in r²SCAN with spin–orbit coupling.", "Within 0.3 eV of their bottom, the conduction bands have minima at a point near k = (0.25, 0, −0.44) (2 valleys) and at a point near k = (0.67, 0.47, −0.27) (4 valleys, 0.12 eV higher). Here k is in the reciprocal axes of the conventional cell. Valleys with a barrier of under 15 meV between them count as one.", "The highest power factor is sought among the dopings of 10¹⁷ to 10²¹ per cm³ that give the coefficient the carriers' own sign, and leave the Fermi level within 0.5 eV of the gap. At 300, 600 and 900 K it is still rising at one of those limits. At 300 K its coefficient is under 100 μV/K in size, so the carriers' own conduction of heat would leave a poor thermoelectric."]}, "run_times": {"this_property": ["r²SCAN+SOC single point with band energies, 11 runs (12 atoms, 60 k-points): from 8 s (bands at 4 k-points) to 24 s (bands at 100 k-points) on 16 vCPUs (AMD EPYC), summing to 3.0 min.", "Gaussian-process model of a hybrid's correction to the bands, 3 runs: 2 to 3 s each on 4 vCPUs (AMD EPYC), summing to 7 s.", "HSE06+SOC single point with band energies, 2 runs (12 atoms, 30 k-points, light settings): 44 s (bands at 12 k-points) and 76 s (bands at 18 k-points) on 16 vCPUs (AMD EPYC).", "BoltzTraP2, band interpolation and Boltzmann transport (12 atoms, 10 bands, 607 irreducible k-points): 34 s on 4 vCPUs (AMD EPYC).", "BoltzTraP2, band interpolation and search for valleys (12 atoms, 10 bands, 607 irreducible k-points): 27 s on 4 vCPUs (AMD EPYC).", "Together these used 84 vCPU-minutes."]}}